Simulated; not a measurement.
{"formula": "C3H4BN2Cl3", "space_group": "P-1", "property": "point defect", "of": {"defect": "H vacancy", "site": ["H", "2i", 0.4476, 0.7313, 0.8589]}, "method": {"name": "DD-RSH-CAM supercell at one k-point, with the atoms held where r²SCAN+rVV10 left them after a search in PBEsol, and corrected for its size", "program": "VASP 6.6.1, with our DFT code for the band gap and the permittivities, and pydefect 0.10.1 for the correction"}, "notes": ["Only the nearest neighbours are listed, so longer bonds may be left out.", "The remaining notes are on the crystal's structure and ground state.", "In a crystal of molecules, the gap in r²SCAN+rVV10 was typically 35 to 45% narrower than by G₀W₀ in our tests."], "caution": "Some of these results are doubtful; see the notes after them.", "values": {"host_band_gap_eV": 7.63, "stable_charges": [1, 0, -1], "further_charges_may_be_stable": true, "transition_levels": [{"charges": "+1/0", "above_valence_band_eV": 3.08, "below_conduction_band_eV": 4.55}, {"charges": "0/-1", "above_valence_band_eV": 3.63, "below_conduction_band_eV": 4.0}]}, "structure": {"cell": {"a": 5.986, "b": 7.166, "c": 8.467, "alpha": 84.48, "beta": 80.77, "gamma": 71.25}, "sites": [["C", "2i", 0.0252, 0.1388, 0.3188], ["C", "2i", 0.0538, 0.6624, 0.6693], ["C", "2i", 0.3006, 0.74, 0.7969], ["H", "2i", 0.0198, 0.4324, 0.382], ["H", "2i", 0.1263, 0.0414, 0.7898], ["H", "2i", 0.1768, 0.0269, 0.3588], ["H", "2i", 0.4476, 0.7313, 0.8589], ["B", "2i", 0.402, 0.3688, 0.7608], ["N", "2i", 0.1318, 0.9051, 0.7619], ["N", "2i", 0.2573, 0.5884, 0.7419], ["Cl", "2i", 0.2551, 0.251, 0.9363], ["Cl", "2i", 0.2942, 0.6513, 0.2042], ["Cl", "2i", 0.4097, 0.2437, 0.5769]], "relaxed_in": "r²SCAN+rVV10", "starting_structure": "a measured one from the Crystallography Open Database"}, "ground_state": {"method": "r²SCAN+rVV10", "program": "our DFT code", "energy_above_hull_meV_per_atom": 143, "magnetic_order": "none"}, "notes_on_the_results": {"notes": ["Charges from +3 to −1 were calculated, in a supercell of 78 atoms whose images lie 10.6 Å apart. There, at one mean-value k-point, away from Γ, VASP relaxed twelve defect structures with PBEsol, and then, with r²SCAN+rVV10, the best at each charge that the defect held. A relaxation stops, often at its first step in the second functional, once it is predicted to gain under 4 meV more in the first or 8 meV in the second, and that gain is counted. One that runs out of steps may have up to 50 meV left. The size correction (after Kumagai and Oba) uses a static permittivity of 3.2 to 4.1 by axis. Of two sites it is on the one that is lowest at a charge of +1, by 2.04 eV in PBEsol. Its other charges were started only there, and on another site its levels may differ. Of the four sites that H has, only three were calculated.", "VASP then ran DD-RSH-CAM on three of the defect's structures and on the perfect cell, with the atoms held. Those are the states that were stable in r²SCAN or might become so, and the hybrid hasn't tested any other charge. The valence-band top is the perfect cell's highest level, moved by r²SCAN's step from its k-point to the true top, and the gap of 7.6 eV is DD-RSH-CAM's by our DFT code. DD-RSH-CAM's share of exact exchange falls from 100% at short range to 37% at long range, which is the inverse of the crystal's electronic permittivity, and is half way between at 0.4 Å.", "As the Fermi level rises through the gap, the defect's charge seems to go from +1 to 0, then −1. (+1/0) lies 3.08 eV above the valence-band top and 4.55 eV below the conduction-band bottom. (0/−1) lies 3.63 eV above the valence-band top and 4.00 eV below the conduction-band bottom.", "Counting from the valence-band top, the study from r²SCAN+rVV10's energies, in HSE06's gap of 5.7 eV, has (+1/0) at 2.04 eV; (0/−1) at 2.69 eV. That puts (+1/0) 3.65 eV and (0/−1) 3.00 eV below HSE06's conduction-band bottom.", "At a charge of +1, one Cl atom nearby moves 1.3 Å towards the site, and then has 1 C at 1.66 Å. At a charge of 0, with one unpaired electron and 83% of the atoms' spin on one C, its nearest C (at first 1.08 Å away) moves about 0.05 Å inwards. At a charge of −1, its nearest C (at first 1.08 Å away) moves about 0.1 Å inwards.", "It didn't settle on every site, so a lower one may have been missed.", "The study in r²SCAN has these doubts, which the hybrid hasn't tested. A separate search, for the crystal's doping limits, found this defect lower, with a formation energy at the valence-band top of 3.70 eV at a charge of −1, though perhaps on another site. So a stable charge or a level may be missing or wrong here."], "on_the_method": {"known_error": "This sort of defect wasn't checked systematically, but donors' levels deeper than 0.1 eV were 0.4 eV from measured ones on average, and anion vacancies' 0.2 eV."}}, "run_times": {"this_property": ["Our DFT code, r²SCAN DFPT permittivity and Born charges with their ground state (26 atoms, 32 k-points, further k-points of its own for the field's response): 15 s on 16 vCPUs (Intel Xeon).", "Our DFT code, RPA@r²SCAN dielectric matrix at one q-point with its ground state (26 atoms, 2 k-points, 1,414 empty bands, 150 eV screening cutoff): 39 s on 16 vCPUs (Intel Xeon).", "Our DFT code, DD-RSH-CAM single point (26 atoms, 18 k-points): 83 s on 16 vCPUs (Intel Xeon).", "Our DFT code, DD-RSH-CAM's screened stand-in single point with band energies (26 atoms, 18 k-points, bands at 2 k-points): 1.8 min on 16 vCPUs (Intel Xeon).", "Our DFT code, r²SCAN single point (26 atoms, 32 k-points): 13 s on 4 vCPUs (AMD EPYC).", "Our DFT code, r²SCAN single point (26 atoms, 140 k-points): 17 s on 16 vCPUs (AMD EPYC).", "Our DFT code, r²SCAN single point with band energies, 4 runs (26 atoms): from 7 s (32 k-points, bands at 31 k-points) to 13 s (32 k-points, bands at 131 k-points) on 16 vCPUs, summing to 38 s.", "Our DFT code, HSE06 single point with band energies (26 atoms, 18 k-points, bands at 2 k-points): 1.8 min on 16 vCPUs (Intel Xeon).", "Our DFT code, r²SCAN DFPT Γ-point phonons, permittivity and Born charges with their ground state (26 atoms, 32 k-points, further k-points of its own for the field's response): 63 s on 16 vCPUs (Intel Xeon).", "pydefect, finite-size charge corrections, 14 runs: 2 to 3 s each on 4 vCPUs, summing to 30 s.", "Its runs, timed or not, include those on the perfect crystal, and the semilocal search for the defect's structures."]}}